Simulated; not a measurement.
{"formula": "Mg6Ir2Au", "space_group": "P-3m1", "property": "Mössbauer parameters", "of": {"nucleus": "197Au"}, "method": {"name": "r²SCAN", "program": "dft", "known_error": "Those of linear gold(I) were 11 to 38% too small, and those of square-planar gold(III) up to 1.9 mm/s off, most of all where the measured one is near zero."}, "notes": ["Spin–orbit coupling is left out, which can move the gradients at and beside Ir and Au. In our tests it moved some heavy elements' by next to nothing, and Bi's in Bi₂Se₃ by over half.", "The line was fitted to shifts from −1.47 to +2.45 mm/s, so one outside that range may be further off."], "structure": {"cell": {"a": 4.547, "c": 8.496}, "sites": [["Mg", "2c", 0, 0, 0.306], ["Mg", "2d", "1/3", "2/3", 0.0964], ["Mg", "2d", "1/3", "2/3", 0.4356], ["Ir", "2d", "1/3", "2/3", 0.7557], ["Au", "1a", 0, 0, 0]], "relaxed_in": "r²SCAN", "starting_structure": "a calculated one from the Alexandria database"}, "values": {"sites": {"Au": {"isomer_shift_mm_per_s": null, "quadrupole_splitting_mm_per_s": 0.27, "Vzz_1e21_V_per_m2": 2.56, "asymmetry": 0, "Vzz_axis": "along c (towards a neighbouring Mg)"}}}, "ground_state": {"method": "r²SCAN", "program": "dft", "energy_above_hull_meV_per_atom": 59, "magnetic_order": "none"}, "notes_on_the_results": {"notes": ["The parameters are for atoms at rest. Velocities are for the γ ray of 77.3 keV. The splitting has the sign of eQVzz, for the ground level's tabulated quadrupole moment Q of +547 mb (Stone, IAEA, INDC(NDS)-0833, 2021).", "At Au the isomer shift comes out as +3.71 mm/s.", "At Au, a coarser mesh of k-points changes the quadrupole splitting by 0.05 mm/s.", "By Löwdin's projections in the DFT code, Au's d orbitals hold 9.82 electrons, and dxy + dx²−y² − (dxz + dyz)/2 − dz² is 0.00, with z along the axis of Vzz. These counts move charge from anions to cations, so they compare only between sites with like neighbours, and to about 0.03 electron. A positive imbalance makes Vzz more positive, but uneven p orbitals, which aren't counted, often outweigh it.", "The isomer shift is against a source in Pt, from the density at the nucleus by a straight line that is fitted to the measured shifts of 12 sites. It misses those by nearly a fifth of their range, so the shift isn't given as a value."]}, "run_times": {"this_property": ["r²SCAN single point with electric field gradients (9 atoms, 3,087 k-points): 2.1 min on 4 vCPUs (Intel Xeon).", "r²SCAN single point with electric field gradients on a coarser k-mesh as a check (9 atoms, 1,536 k-points): 78 s on 4 vCPUs (Intel Xeon).", "r²SCAN single point (9 atoms, 726 k-points): 18 s on 4 vCPUs (AMD EPYC).", "Together these used 15 vCPU-minutes."]}}